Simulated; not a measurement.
{"formula": "NaVI4", "space_group": "P-1", "property": "Bader charges", "method": {"name": "r²SCAN+U+rVV10 (U = 1 eV on V), with Bader's analysis of the density", "program": "our DFT code", "known_error": "In our tests on over 100 crystals, our DFT code's and VASP's mean charges of an element differed by 0.01 e in the median, and by about 0.3 e at most, in perchlorates, where our DFT code's match a calculation with all the electrons."}, "notes": ["Sites are numbered by element in the order of the structure's list, and are given only where an element's atoms differ by 0.05 e or more.", "A Bader charge is not an oxidation state: in a salt it's usually smaller, and in an alloy it also counts how the atoms share the space.", "Our own script averages the atoms' charges, and gives any maximum of the density on a bond between two like atoms of a non-metal or metalloid to those atoms.", "The values leave out spin–orbit coupling.", "The remaining notes are on the crystal's structure and ground state.", "In our tests on five chlorides and bromides, the gap in r²SCAN with a U was up to 1.5 eV too narrow.", "With spin–orbit coupling a gap in r²SCAN+U+rVV10 is usually too narrow, so it needn't be nearer the real one than the gap without.", "r²SCAN+U+rVV10 can choose the wrong magnetic order, or give one to a crystal that really has none.", "With a U, an order of the d orbitals can distort a crystal far more than it really does."], "caution": "The crystal's structure or ground state is in some doubt; see the notes after the results.", "structure": {"cell": {"a": 4.103, "b": 6.697, "c": 7.598, "alpha": 87.46, "beta": 89.98, "gamma": 89.01}, "sites": [["Na", "1a", 0, 0, 0], ["V", "1f", 0.5, 0, 0.5], ["I", "2i", 0.0007, 0.2358, 0.6395], ["I", "2i", 0.4921, 0.2539, 0.2031]], "relaxed_in": "r²SCAN+U+rVV10 (U = 1 eV on V)", "starting_structure": "a calculated one from the Alexandria database"}, "values": {"mean_charges_e": {"Na": 0.85, "V": 1.43, "I": -0.57}, "charges_of_unlike_sites_e": {"I1": -0.54, "I2": -0.61}, "mean_basin_volumes_Å3": {"Na": 9.6, "V": 11.9, "I": 46.5}}, "ground_state": {"method": "r²SCAN+U+rVV10", "program": "our DFT code", "energy_above_hull_meV_per_atom": 40, "magnetic_order": "ferromagnetic", "kind_of_order_is_decided_in_this_method": false}, "notes_on_the_results": {"notes": ["The remaining notes are on the crystal's structure and ground state.", "The crystal's relaxation began in space group P2/m with 6 atoms in the primitive cell, and didn't keep that symmetry.", "The magnetic order is undecided, since the lowest states are too close to rank with confidence."]}, "run_times": {"this_property": ["Our DFT code, r²SCAN+U+rVV10 single point with Bader charges (6 atoms, 192 k-points, spin-polarised): 56 s on 16 vCPUs (Intel Xeon)."]}}